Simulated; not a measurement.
{"formula": "LaAuO", "space_group": "P4/nmm", "property": "lattice thermal conductivity", "of": {"temperature_K": 600}, "method": {"name": "the phonons' Boltzmann equation by relaxation times, with three-phonon and isotope scattering, and wave-like tunnelling between branches, on forces from r²SCAN", "program": "The DFT code and phono3py 4.13, with our own scripts for the force constants", "known_error": "In our tests near 300 K, some in PBEsol, crystals that were too anharmonic for this method or had imaginary modes came out at 0.3 to 4 times the measured value."}, "notes": ["The crystal is taken as perfectly ordered, and any mixing of its elements on one kind of site, as in a solid solution, would usually lower the conductivity, and greatly if their masses differ widely.", "The values leave out spin–orbit coupling."], "caution": "Some of these results are doubtful; see the notes after them.", "values": {"conductivity_W_per_m_K": null}, "structure": {"origin_choice": 2, "cell": {"a": 4.05, "c": 7.562}, "sites": [["La", "2c", 0.25, 0.25, 0.1633], ["Au", "2c", 0.25, 0.25, 0.587], ["O", "2a", 0.75, 0.25, 0]], "relaxed_in": "r²SCAN", "starting_structure": "a calculated one, made by putting other elements into a structure from the Materials Project or the Crystallography Open Database and relaxing it with the learned potential PET-OMat"}, "ground_state": {"method": "r²SCAN", "program": "dft", "energy_above_hull_meV_per_atom": 0, "magnetic_order": "none"}, "notes_on_the_results": {"notes": ["The conductivity isn't settled, since the fitted force constants give imaginary phonons, among them one of 7i cm⁻¹ at Z (in the Brillouin zone of P4/nmm), moving the atoms mostly perpendicular to c, with 48% of its kinetic energy on La and 47% on Au, which may be the fit's error or a real instability.", "With the imaginary modes simply left out, phono3py gives 1.3 W/(m K) at 600 K, as a mean over directions, with principal values from 0.51 to 1.7. That is by relaxation times and tunnelling, and without four-phonon scattering. It may be far off, and counts as no value. In our test in DFT, five real crystals with modes of up to 110i cm⁻¹ came out at 0.3 to 1.9 times their measured conductivities.", "In its harmonic spectrum, by frozen waves, a mode at Γ or on the zone's boundary is too soft, beside the calculation's noise, to be sure of its frequency or that it's real.", "The remaining notes are on the crystal's structure and ground state.", "In r²SCAN, a gap as narrow as this crystal's is often half the real one, or less."]}, "run_times": {"this_property": ["Drawing of randomly displaced supercells: 1 s on 4 vCPUs (AMD EPYC).", "r²SCAN single point, 100 runs: from 10 s (18 atoms, 48 k-points) to 42 s (30 atoms, 4×4×4 k-mesh) on 16 vCPUs (AMD EPYC), summing to 33 min.", "r²SCAN single point, 12 runs (18 atoms, 45 k-points): 28 to 37 s each on 4 vCPUs (AMD EPYC), summing to 6.6 min.", "r²SCAN DFPT permittivity and Born charges with their ground state (6 atoms, 192 k-points, 1,183-point k-mesh for the density and further k-points of its own for the field's response): 73 s on 4 vCPUs (AMD EPYC).", "phono3py, harmonic phonons, after a fit of force constants to given forces (6 atoms, 2,025 q-points): 8 s on 16 vCPUs (AMD EPYC).", "phono3py, phonon Boltzmann transport by relaxation times with three-phonon scattering, after a fit of force constants to given forces (6 atoms, 2,025 q-points): 87 s on 16 vCPUs (AMD EPYC).", "Together these used 9.8 vCPU-hours."]}}